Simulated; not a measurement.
{"material": "Ge/Si₀.₅Ge₀.₄₃₇₅Sn₀.₀₆₂₅ on Ge(001)", "family": "junctions of silicon, germanium and tin", "design": {"substrate": "Ge", "face": "001", "first": "Ge", "second": "Si0.5Ge0.4375Sn0.0625"}, "junction": "Ge/Si₀.₅Ge₀.₄₃₇₅Sn₀.₀₆₂₅ on Ge(001)", "substrate": "Ge", "face": "001", "method": "VASP. Each layer is strained to the substrate's lattice and relaxed in r²SCAN+rVV10. Its band edges are HSE06's, plus the shift that spin–orbit coupling gives the valence edge in r²SCAN. A superlattice of the two, relaxed in r²SCAN, lines them up. An alloy's conduction edge is the centre of its lowest unfolded valley. Its valence edge comes from the centre of its cell's three top levels, split again by the standard three-band formula, with its parents' calculated splitting under this strain and the cell's own strength of spin–orbit coupling.", "check_against_measurements": {"summary": "Against 19 measured junctions on (001), the barrier for holes missed by 0.10 eV on average, which passed narrowly. Most were measured by only one laboratory each, 17 have pure silicon as one side, and only three differ in tin, by up to 10%. The four barriers for electrons all join silicon to alloys with at most 35% germanium, so those in germanium-rich or tin alloys are unchecked, as are junctions of germanium with its tin alloys, the (110) face and the gaps.", "properties": {"barrier for holes": {"bar": "met", "least_change_taken_as_resolved": "0.2 eV"}, "barrier for electrons": {"bar": "missed, with only four measured junctions against the six needed, though those were 0.05 eV off on average", "least_change_taken_as_resolved": "0.2 eV"}}}, "limits": "The atoms are at rest and the interfaces abrupt. Each layer is taken as coherent and uniform, whether or not it could be grown so. This method's gaps are mostly too small, by up to about 0.3 eV in cubic III–V compounds, 0.5 in cubic II–VI ones and 0.9 in ZnO, so it can close a narrow gap that is really open. Against the centre of the top levels in cells of 256 atoms, in r²SCAN without spin–orbit coupling, an alloy's valence edge was mostly within 0.04 eV, but up to 0.12 too low in alloys of very unlike anions, whose highest, partly localised level lay up to 0.18 above it. The small cell also mixes the valleys, so the conduction edge can lie 0.3 eV above the cell's lowest level, and is then uncertain by about 0.1.", "definition": "A barrier is the step in energy that a carrier meets in passing from the first layer into the second, as the mean of the superlattice's two interfaces. For electrons it is the second layer's conduction edge less the first's, and for holes the first layer's valence edge less the second's.", "barriers_eV": {"HSE06": {"electrons": -0.24, "holes": 0.232}, "HSE06 with spin–orbit coupling": {"electrons": -0.24, "holes": 0.289}}, "alignment_as_calculated": "of type II, with electrons in the second layer and holes in the first, whose edges lie 0.48 eV apart", "first_layer": {"material": "Ge", "cell": "four atoms", "unstrained_a_by_Vegards_law_A": 5.65, "mean_strain_in_plane_percent": 0.0, "strain_along_growth_axis_percent": 0.0, "mean_tensile_stress_in_plane_GPa": -0.0, "mean_bond_lengths_A": {"Ge–Ge": 2.447}, "band_gap_eV": {"HSE06": 0.812, "HSE06 with spin–orbit coupling": 0.716}, "HSE06_valleys_above_conduction_edge_eV": {"L": [-0.0, -0.0, 0.0, 0.0], "Γ": [0.09], "Δ": [0.24, 0.24, 0.24], "X": [0.44, 0.44, 0.44]}, "r2SCAN_splitting_of_top_two_valence_bands_eV": 0.0, "structure_before_relaxing": {"cell_A": [[3.995, 0.0, 0.0], [0.0, 3.995, 0.0], [0.0, 0.0, 5.65]], "symbols": ["Ge", "Ge", "Ge", "Ge"], "positions_A": [[0.0, 0.0, 0.706], [1.998, 0.0, 2.119], [1.998, 1.998, 3.531], [0.0, 1.998, 4.944]]}, "structure_after_relaxing": {"cell_A": [[3.995, 0.0, 0.0], [0.0, 3.995, 0.0], [0.0, 0.0, 5.65]], "symbols": ["Ge", "Ge", "Ge", "Ge"], "positions_A": [[0.0, 0.0, 0.706], [1.998, 0.0, 2.119], [1.998, 1.998, 3.531], [0.0, 1.998, 4.944]]}}, "second_layer": {"material": "Si0.5Ge0.4375Sn0.0625", "cell": "one special quasirandom structure of 32 atoms", "unstrained_a_by_Vegards_law_A": 5.596, "mean_strain_in_plane_percent": 0.96, "strain_along_growth_axis_percent": -0.95, "mean_tensile_stress_in_plane_GPa": 1.7, "mean_bond_lengths_A": {"Ge–Ge": 2.464, "Ge–Sn": 2.585, "Si–Ge": 2.411, "Si–Si": 2.381, "Si–Sn": 2.549}, "band_gap_eV": {"HSE06": 0.804, "HSE06 with spin–orbit coupling": 0.765}, "HSE06_valleys_above_conduction_edge_eV": {"Δ": [0.22, 0.22, 0.0], "X": [0.3, 0.3, 0.13], "L": [0.39, 0.39, 0.42, 0.44], "Γ": [1.23]}, "splitting_of_top_two_valence_bands_from_its_parents_under_this_strain_eV": 0.096, "small_cells_own_highest_level_above_the_valence_edge_eV": -0.03, "structure_before_relaxing": {"cell_A": [[7.99, 0.0, 0.0], [0.0, 7.99, 0.0], [0.0, 0.0, 11.091]], "symbols": ["Ge", "Sn", "Si", "Si", "Ge", "Ge", "Si", "Si", "Ge", "Si", "Si", "Ge", "Si", "Ge", "Ge", "Ge", "Ge", "Si", "Si", "Si", "Si", "Sn", "Ge", "Si", "Si", "Si", "Ge", "Ge", "Si", "Ge", "Si", "Ge"], "positions_A": [[0.0, 0.0, 0.693], [1.998, 0.0, 2.08], [1.998, 1.998, 3.466], [0.0, 1.998, 4.852], [0.0, 0.0, 6.239], [1.998, 0.0, 7.625], [1.998, 1.998, 9.012], [0.0, 1.998, 10.398], [0.0, 3.995, 0.693], [1.998, 3.995, 2.08], [1.998, 5.993, 3.466], [0.0, 5.993, 4.852], [0.0, 3.995, 6.239], [1.998, 3.995, 7.625], [1.998, 5.993, 9.012], [0.0, 5.993, 10.398], [3.995, 0.0, 0.693], [5.993, 0.0, 2.08], [5.993, 1.998, 3.466], [3.995, 1.998, 4.852], [3.995, 0.0, 6.239], [5.993, 0.0, 7.625], [5.993, 1.998, 9.012], [3.995, 1.998, 10.398], [3.995, 3.995, 0.693], [5.993, 3.995, 2.08], [5.993, 5.993, 3.466], [3.995, 5.993, 4.852], [3.995, 3.995, 6.239], [5.993, 3.995, 7.625], [5.993, 5.993, 9.012], [3.995, 5.993, 10.398]]}, "structure_after_relaxing": {"cell_A": [[7.99, 0.0, 0.0], [0.0, 7.99, 0.0], [0.0, 0.0, 11.086]], "symbols": ["Ge", "Sn", "Si", "Si", "Ge", "Ge", "Si", "Si", "Ge", "Si", "Si", "Ge", "Si", "Ge", "Ge", "Ge", "Ge", "Si", "Si", "Si", "Si", "Sn", "Ge", "Si", "Si", "Si", "Ge", "Ge", "Si", "Ge", "Si", "Ge"], "positions_A": [[-0.109, 0.035, 0.627], [1.996, 0.013, 2.125], [2.004, 2.139, 3.551], [-0.006, 2.059, 4.814], [0.089, 0.034, 6.129], [2.028, 0.049, 7.617], [2.005, 2.01, 9.048], [0.022, 2.031, 10.387], [0.02, 3.957, 0.752], [2.03, 3.981, 2.104], [2.005, 5.855, 3.493], [0.025, 5.927, 4.832], [-0.015, 3.959, 6.231], [1.998, 3.949, 7.595], [2.007, 5.985, 8.991], [-0.028, 5.955, 10.39], [4.101, 0.032, 0.629], [5.991, 0.047, 2.092], [5.984, 2.009, 3.471], [3.998, 2.032, 4.84], [3.904, 0.037, 6.13], [5.966, -0.004, 7.62], [5.988, 2.118, 9.099], [3.974, 2.056, 10.412], [3.981, 3.955, 0.75], [5.965, 3.951, 2.082], [5.982, 5.987, 3.416], [3.966, 5.96, 4.862], [4.009, 3.961, 6.233], [5.992, 4.005, 7.588], [5.987, 5.876, 9.043], [4.025, 5.923, 10.418]]}}, "superlattice_before_relaxing": {"cell_A": [[7.99, 0.0, 0.0], [0.0, 7.99, 0.0], [0.0, 0.0, 33.579]], "symbols": ["Ge", "Ge", "Ge", "Ge", "Ge", "Ge", "Ge", "Ge", "Ge", "Ge", "Ge", "Ge", "Ge", "Ge", "Ge", "Ge", "Ge", "Ge", "Ge", "Ge", "Ge", "Ge", "Ge", "Ge", "Ge", "Ge", "Ge", "Ge", "Ge", "Ge", "Ge", "Ge", "Ge", "Ge", "Ge", "Ge", "Ge", "Ge", "Ge", "Ge", "Ge", "Ge", "Ge", "Ge", "Ge", "Ge", "Ge", "Ge", "Ge", "Sn", "Si", "Si", "Ge", "Ge", "Si", "Si", "Ge", "Si", "Si", "Ge", "Si", "Ge", "Ge", "Ge", "Ge", "Si", "Si", "Si", "Si", "Sn", "Ge", "Si", "Si", "Si", "Ge", "Ge", "Si", "Ge", "Si", "Ge", "Ge", "Sn", "Si", "Si", "Ge", "Si", "Si", "Ge", "Ge", "Si", "Si", "Si", "Si", "Si", "Ge", "Ge"], "positions_A": [[7.99, 7.99, 0.706], [1.998, 7.99, 2.119], [1.998, 1.998, 3.531], [7.99, 1.998, 4.944], [7.99, 7.99, 6.356], [1.998, 7.99, 7.769], [1.998, 1.998, 9.181], [7.99, 1.998, 10.594], [7.99, 7.99, 12.006], [1.998, 7.99, 13.419], [1.998, 1.998, 14.831], [7.99, 1.998, 16.244], [7.99, 3.995, 0.706], [1.998, 3.995, 2.119], [1.998, 5.993, 3.531], [7.99, 5.993, 4.944], [7.99, 3.995, 6.356], [1.998, 3.995, 7.769], [1.998, 5.993, 9.181], [7.99, 5.993, 10.594], [7.99, 3.995, 12.006], [1.998, 3.995, 13.419], [1.998, 5.993, 14.831], [7.99, 5.993, 16.244], [3.995, 7.99, 0.706], [5.993, 7.99, 2.119], [5.993, 1.998, 3.531], [3.995, 1.998, 4.944], [3.995, 7.99, 6.356], [5.993, 7.99, 7.769], [5.993, 1.998, 9.181], [3.995, 1.998, 10.594], [3.995, 7.99, 12.006], [5.993, 7.99, 13.419], [5.993, 1.998, 14.831], [3.995, 1.998, 16.244], [3.995, 3.995, 0.706], [5.993, 3.995, 2.119], [5.993, 5.993, 3.531], [3.995, 5.993, 4.944], [3.995, 3.995, 6.356], [5.993, 3.995, 7.769], [5.993, 5.993, 9.181], [3.995, 5.993, 10.594], [3.995, 3.995, 12.006], [5.993, 3.995, 13.419], [5.993, 5.993, 14.831], [3.995, 5.993, 16.244], [7.881, 0.035, 17.577], [1.996, 0.013, 19.075], [2.004, 2.139, 20.501], [7.984, 2.059, 21.764], [0.089, 0.034, 23.079], [2.028, 0.049, 24.567], [2.005, 2.01, 25.998], [0.022, 2.031, 27.337], [0.02, 3.957, 17.702], [2.03, 3.981, 19.054], [2.005, 5.855, 20.443], [0.025, 5.927, 21.782], [7.975, 3.959, 23.181], [1.998, 3.949, 24.545], [2.007, 5.985, 25.941], [7.962, 5.955, 27.34], [4.101, 0.032, 17.579], [5.991, 0.047, 19.042], [5.984, 2.009, 20.421], [3.998, 2.032, 21.79], [3.904, 0.037, 23.08], [5.966, 7.986, 24.57], [5.988, 2.118, 26.049], [3.974, 2.056, 27.362], [3.981, 3.955, 17.7], [5.965, 3.951, 19.032], [5.982, 5.987, 20.366], [3.966, 5.96, 21.812], [4.009, 3.961, 23.183], [5.992, 4.005, 24.538], [5.987, 5.876, 25.993], [4.025, 5.923, 27.368], [7.881, 0.035, 28.663], [1.996, 0.013, 30.161], [2.004, 2.139, 31.587], [7.984, 2.059, 32.85], [0.02, 3.957, 28.788], [2.03, 3.981, 30.139], [2.005, 5.855, 31.529], [0.025, 5.927, 32.868], [4.101, 0.032, 28.665], [5.991, 0.047, 30.128], [5.984, 2.009, 31.507], [3.998, 2.032, 32.875], [3.981, 3.955, 28.786], [5.965, 3.951, 30.117], [5.982, 5.987, 31.452], [3.966, 5.96, 32.897]]}, "superlattice_after_relaxing": {"cell_A": [[7.99, 0.0, 0.0], [0.0, 7.99, 0.0], [0.0, 0.0, 33.579]], "symbols": ["Ge", "Ge", "Ge", "Ge", "Ge", "Ge", "Ge", "Ge", "Ge", "Ge", "Ge", "Ge", "Ge", "Ge", "Ge", "Ge", "Ge", "Ge", "Ge", "Ge", "Ge", "Ge", "Ge", "Ge", "Ge", "Ge", "Ge", "Ge", "Ge", "Ge", "Ge", "Ge", "Ge", "Ge", "Ge", "Ge", "Ge", "Ge", "Ge", "Ge", "Ge", "Ge", "Ge", "Ge", "Ge", "Ge", "Ge", "Ge", "Ge", "Sn", "Si", "Si", "Ge", "Ge", "Si", "Si", "Ge", "Si", "Si", "Ge", "Si", "Ge", "Ge", "Ge", "Ge", "Si", "Si", "Si", "Si", "Sn", "Ge", "Si", "Si", "Si", "Ge", "Ge", "Si", "Ge", "Si", "Ge", "Ge", "Sn", "Si", "Si", "Ge", "Si", "Si", "Ge", "Ge", "Si", "Si", "Si", "Si", "Si", "Ge", "Ge"], "positions_A": [[7.992, 8.018, 0.648], [1.996, 8.003, 2.08], [1.997, 1.994, 3.519], [7.993, 1.992, 4.937], [7.993, 7.987, 6.347], [1.998, 7.989, 7.759], [1.997, 1.995, 9.171], [7.996, 1.994, 10.594], [7.992, 7.99, 12.025], [2.003, 7.989, 13.447], [2.001, 2.005, 14.855], [7.965, 2.024, 16.232], [7.959, 3.96, 0.706], [1.998, 3.979, 2.088], [1.997, 5.993, 3.489], [7.995, 5.997, 4.921], [7.991, 3.998, 6.341], [1.997, 3.998, 7.758], [1.997, 5.998, 9.172], [7.995, 6.001, 10.592], [8.003, 4.0, 11.996], [1.997, 4.003, 13.436], [2.001, 5.992, 14.876], [7.96, 5.974, 16.256], [3.997, 8.019, 0.661], [5.997, 7.998, 2.08], [5.995, 1.982, 3.531], [3.994, 1.991, 4.935], [3.993, 7.986, 6.347], [5.993, 7.989, 7.761], [5.993, 1.997, 9.179], [3.989, 1.995, 10.59], [3.992, 7.99, 12.014], [5.986, 7.99, 13.436], [5.986, 2.034, 14.806], [4.018, 2.047, 16.253], [4.028, 3.96, 0.707], [5.994, 3.985, 2.143], [5.995, 6.006, 3.512], [3.991, 5.998, 4.919], [3.996, 3.998, 6.34], [5.994, 3.998, 7.761], [5.993, 5.995, 9.18], [3.989, 5.999, 10.588], [3.98, 4.0, 11.994], [5.991, 4.001, 13.374], [5.986, 5.962, 14.818], [4.023, 5.95, 16.279], [7.872, 0.015, 17.612], [1.994, 0.016, 19.095], [2.004, 2.152, 20.498], [7.985, 2.067, 21.766], [0.091, 0.038, 23.082], [2.028, 0.052, 24.573], [2.006, 2.011, 26.004], [0.028, 2.032, 27.341], [-0.01, 3.987, 17.704], [2.03, 3.985, 19.031], [2.006, 5.847, 20.446], [0.03, 5.923, 21.794], [7.976, 3.957, 23.191], [1.997, 3.945, 24.551], [2.007, 5.982, 25.944], [7.965, 5.948, 27.346], [4.106, 0.015, 17.614], [5.989, 0.038, 19.072], [5.982, 2.014, 20.428], [3.995, 2.038, 21.794], [3.9, 0.04, 23.084], [5.965, 7.985, 24.577], [5.987, 2.118, 26.06], [3.969, 2.059, 27.37], [4.005, 3.987, 17.692], [5.959, 3.967, 19.052], [5.98, 5.987, 20.397], [3.959, 5.957, 21.826], [4.007, 3.959, 23.193], [5.992, 4.003, 24.546], [5.986, 5.871, 26.002], [4.022, 5.915, 27.376], [7.885, 0.033, 28.658], [1.998, 0.006, 30.159], [2.003, 2.108, 31.616], [7.969, 2.021, 32.862], [0.031, 3.952, 28.799], [2.027, 3.975, 30.185], [2.004, 5.871, 31.561], [-0.002, 5.961, 32.87], [4.1, 0.031, 28.66], [5.992, 0.047, 30.112], [5.99, 2.002, 31.497], [4.02, 2.016, 32.871], [3.972, 3.95, 28.806], [5.971, 3.943, 30.11], [5.989, 5.986, 31.422], [4.0, 5.968, 32.88]]}, "run_times": ["r²SCAN+rVV10 relaxation of a strained layer in VASP, 2 runs (4 to 32 atoms): 76 to 1,330 s each on 16 vCPUs (AMD EPYC, Intel Xeon).", "r²SCAN and HSE06 levels of a strained layer in VASP, 2 runs (4 to 32 atoms): 237 to 1,737 s each on 16 vCPUs (AMD EPYC, Intel Xeon).", "r²SCAN levels of a strained layer, without and with spin–orbit coupling, in VASP, 2 runs (4 to 32 atoms): 44 to 632 s each on 16 vCPUs (AMD EPYC).", "r²SCAN relaxation of the superlattice in VASP (96 atoms): 2,136 s on 60 vCPUs (AMD EPYC)."]}